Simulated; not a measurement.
{"formula": "AuSiF6", "space_group": "P-1", "property": "lattice thermal conductivity", "of": {"temperature_K": 600}, "method": {"name": "the phonons' Boltzmann equation with three-phonon, four-phonon and isotope scattering but none by spins, and wave-like tunnelling between branches, on forces from r²SCAN+rVV10", "program": "The DFT code, phono3py 4.13 and FourPhonon 1.3, with our own scripts for the force constants", "known_error": "In our tests near 300 K, some in PBEsol, crystals that were too anharmonic for this method or had imaginary modes came out at 0.3 to 4 times the measured value."}, "notes": ["The crystal is taken as perfectly ordered, and any mixing of its elements on one kind of site, as in a solid solution, would usually lower the conductivity, and greatly if their masses differ widely.", "The forces are those of the ferromagnetic state that was calculated, at 0 K. Heat that the spins carry is left out, and so is their scattering of phonons. That scattering would lower the lattice's part, above all where the spins are disordered. In our test at 300 K, MnF₂, MnO and MnTe, and NiO and Fe₂O₃ with a U, came out at 0.7 to 1.4 times their measured conductivities, but Cr₂O₃ at 3.4 times.", "An element's sites are numbered in the order in which the structure lists them.", "Wavevectors q are in the reciprocal axes of the conventional cell.", "The values leave out spin–orbit coupling.", "The remaining notes are on the crystal's structure and ground state.", "Without a U, the gap in r²SCAN+rVV10 of a compound with moments on an open d shell can be several times too narrow.", "With spin–orbit coupling a gap in r²SCAN+rVV10 is usually too narrow, so it needn't be nearer the real one than the gap without.", "r²SCAN+rVV10 can choose the wrong magnetic order, or give one to a crystal that really has none."], "caution": "Some of these results are doubtful; see the notes after them.", "values": {"conductivity_W_per_m_K": null}, "structure": {"cell": {"a": 4.778, "b": 5.176, "c": 5.079, "alpha": 66.77, "beta": 89.24, "gamma": 59.21}, "sites": [["Au", "1a", 0, 0, 0], ["Si", "1f", 0.5, 0, 0.5], ["F", "2i", 0.1308, 0.1795, 0.2568], ["F", "2i", 0.27, 0.1719, 0.7184], ["F", "2i", 0.4975, 0.3426, 0.3182]], "relaxed_in": "r²SCAN+rVV10", "starting_structure": "a guess, made by putting other elements into a known structure and scaling its cell"}, "ground_state": {"method": "r²SCAN+rVV10", "program": "dft", "energy_above_hull_meV_per_atom": 43, "magnetic_order": "ferromagnetic", "kind_of_order_is_decided_in_this_method": false}, "notes_on_the_results": {"notes": ["Those differ slightly, which adds to the error of any difference between the runs, and can by itself fail a check.", "The conductivity isn't settled, since at 600 K the calculated widths of its phonons are on average 9.4% of their frequencies, and we trust this perturbation theory only up to 8%. Without four-phonon scattering, whose calculated rates are unsure once they are so high, the mean width would be 4.9%. The fitted force constants give no imaginary phonon.", "Much of the heat would pass by tunnelling between modes, which this method overestimates in a crystal of weakly bound layers, chains or molecules. The solution itself came to 1.45 W/(m K), as a mean over directions. That and the figures below may be far off, and count as no values. In our tests, crystals that were too anharmonic mostly came out at 0.4 to 0.9 times their measured conductivities, but CuI at 4 times. The force constants were fitted to the forces in 176 randomly displaced supercells, with Born charges found by perturbation theory with PBEsol+U, on the crystal as relaxed in that, with a U of 2.5 eV on Au.", "By direction, the solution came to 1.78 W/(m K) along a, 1.25 along b and 1.78 along c, and its principal values are 0.77, 1.76 and 1.81. The lowest lies 3° from the normal to a and c. The lowest isn't settled, since much of it is tunnelling between modes, which this method overestimates across weakly bound layers or chains.", "The heat capacity is 3.18 MJ/(m³ K). In displacements as large as classical thermal motion's, the cubic forces are 22% of the harmonic ones. The strongest bonds set that figure, which says little of a loosely held atom. Over all the modes, most of which carry little heat, the phonons' widths are on average 9.4% of their frequencies, and would be 4.9% without four-phonon scattering. Four-phonon collisions make 41% of the scattering of those that carry the heat.", "Half of the heat is carried by phonons below 48 cm⁻¹, and nine tenths below 502, in a spectrum that reaches 904 and whose widest gap runs from 756 to 849. Half is carried by free paths of over 3.4 nm, in modes that hold 1.9% of the heat capacity. Half is carried by phonons that are faster than 2.3 km/s, and half by those that live longer than 1.6 ps. These medians follow whichever modes still carry the heat, so more scattering can raise them.", "By frequency, in steps of 100 cm⁻¹ from zero, the shares of the heat are 68, 10, 3, 2, 6, 2 and 5%, with 3% above 700. By branch, counted from the lowest at each wavevector, the first 6 carry 26, 23, 18, 2, 2 and 4%, and the other 18 together 25%.", "These are the 8 modes with the largest shares of the heat on this mesh of 1,331 wavevectors, each with its number of equivalent wavevectors, its frequency, speed and lifetime, and their joint share: branch 3 at q = (0, 0, 1/11), ×2, 25 cm⁻¹, 3.8 km/s, 15 ps, 2.4%; branch 3 at q = (0, 1/11, 1/11), ×2, 26 cm⁻¹, 4.1 km/s, 12 ps, 2.3%; branch 3 at q = (1/11, 1/11, 0), ×2, 27 cm⁻¹, 4.2 km/s, 8.9 ps, 1.8%; branch 2 at q = (0, 1/11, 1/11), ×2, 18 cm⁻¹, 3.1 km/s, 12 ps, 1.4%; branch 3 at q = (1/11, 0, 0), ×2, 27 cm⁻¹, 4.2 km/s, 6.0 ps, 1.2%; branch 1 at q = (1/11, 1/11, 0), ×2, 9 cm⁻¹, 2.8 km/s, 12 ps, 1.1%; branch 2 at q = (1/11, −1/11, 0), ×2, 27 cm⁻¹, 4.1 km/s, 7.2 ps, 1.0%; branch 2 at q = (1/11, 0, −1/11), ×2, 17 cm⁻¹, 2.3 km/s, 15 ps, 0.9%. The modes nearest Γ also stand for the longer waves that the mesh misses, so their shares, and those of the lowest frequencies, depend on the mesh. The four-phonon rates are sampled at random, so the lifetime and share of a mode that is scattered mostly that way can be far off.", "It would be 72% higher without four-phonon scattering, the same with one isotope of each element, and the same by relaxation times, which treat every collision as resisting the flow. Tunnelling between modes gives 28% of it, or 0.41 W/(m K), which is left out of the shares of the heat above. Our own correction for the longest sound waves, which phono3py's mesh samples poorly, gives 7% of the conductivity. In grains of 100 nm, whose walls scatter every phonon, it is 1.35 W/(m K), or 93% as much. That includes 0.41 W/(m K) of tunnelling, which was calculated again with the walls' scattering added to the modes' widths. Of the heat in those grains, tunnelling aside, half is carried below 52 cm⁻¹ and nine tenths below 521, and the lowest three branches carry 63%. Tunnelling isn't calculated again for the mean values without four-phonon scattering and with one isotope of each element, but is held at 0.41 W/(m K).", "By the fitted force constants, the lowest optical mode at Γ is 79 cm⁻¹, with 100% of its kinetic energy on F (54% on F1 and 31% on F3); and the lowest mode of the waves that double the cell, at q = (0, 1/2, 0), is 17 cm⁻¹, moving the atoms mostly along a, with 60% of its kinetic energy on Au and 32% on F (11% on F2 and 11% on F1). Under 40 cm⁻¹ the fit can be off by tens of cm⁻¹, and can hide a weak instability. A mode can be low because its atoms are heavy, so these shares needn't show which atom is held most loosely.", "At 600 K its phonons are strongly damped. Heat then also shifts their frequencies, which is left out, and can change the value by a third or more.", "In its harmonic spectrum, by frozen waves, a mode at Γ or on the zone's boundary is too soft, beside the calculation's noise, to be sure of its frequency or that it's real.", "The remaining notes are on the crystal's structure and ground state.", "The crystal's relaxation moved far from the starting structure.", "The magnetic order is undecided, since the lowest states are too close to rank with confidence.", "The gap depends on the order: in r²SCAN+rVV10 and on the same k-points, another state, with opposed spins and no net moment, has a gap that is 0.11 eV wider."]}, "run_times": {"this_property": ["Drawing of randomly displaced supercells: 2 s on 4 vCPUs (AMD EPYC).", "r²SCAN+rVV10 single point, 162 runs (spin-polarised): from 6 s (24 atoms, 16 k-points) to 47 s (40 atoms, 50 k-points) on 16 vCPUs (AMD EPYC), summing to 33 min.", "r²SCAN+rVV10 single point, 20 runs (spin-polarised): from 31 s (24 atoms, 24 k-points) to 1.8 min (40 atoms, 12 k-points) on 16 vCPUs (AMD EPYC), summing to 20 min.", "PBEsol+U single point, 4 runs (8 atoms, spin-polarised): from 7 s (48 k-points, light settings) to 11 s (100 k-points) on 4 vCPUs (AMD EPYC), summing to 35 s.", "PBEsol+U search for the lowest filling of the orbitals, 2 runs (8 atoms, 3×3×3 k-mesh, spin-polarised, light settings): 5 s each on 4 vCPUs (AMD EPYC).", "PBEsol+U relaxation, 2 runs (8 atoms, spin-polarised): 14 s (100 k-points, 11 steps) and 16 s (392 k-points, 2 steps) on 16 vCPUs (AMD EPYC).", "PBEsol+U single point with band energies, 2 runs (8 atoms, 392 k-points, spin-polarised): 13 s (bands at 90 k-points) and 16 s (bands at 304 k-points) on 16 vCPUs (AMD EPYC).", "PBEsol+U DFPT permittivity and Born charges with their ground state (8 atoms, 150 k-points, further k-points of its own for the field's response, spin-polarised): 24 s on 16 vCPUs (AMD EPYC).", "phono3py and FourPhonon, phonon Boltzmann transport with three-phonon scattering and randomly sampled four-phonon processes, after a fit of force constants to given forces (8 atoms, 1,331 three-phonon q-points): 11 min on 16 vCPUs (AMD EPYC).", "Together these used 17 vCPU-hours."]}}